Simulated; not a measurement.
{"formula": "Ba3Sc2HfO9", "space_group": "P-3m1", "property": "orbital make-up of the electronic states", "method": {"name": "r²SCAN, with Löwdin's projections of the states", "program": "our DFT code", "known_error": "In our tests on 61 crystals, our DFT code and VASP agreed within 0.05 eV on a centre and 1 point on a share nine times in ten, but another choice of orbitals often changes a share by 10 to 60% of itself, and typically moves a centre by 0.1 eV, or by 0.3 for an early metal's d and 0.7 for a metal's p."}, "notes": ["Our DFT code projects the states on free atoms' orbitals, made orthogonal by Löwdin's method, and our own script averages over energy, so counts and shares are approximate.", "A shell's centre is the mean energy of the middle 80% of its filled states, over all its element's atoms, and its marks are the means around their 10% and 90% points. Its count includes its share of the bonds, so a formally empty shell has one too.", "What a shell has below the lowest energy that is counted, as in the 2s bands of N, O and F, is left out, so its count can be short.", "Energies are from the Fermi level, and states are counted down to −12 eV, or −17 for Ba 5p. A shell may have gaps between its marks, so its centre is a mean and needn't be a level. Weight in a distant band can pull a mark far out, and the centre too.", "Densities of states are of both spins, and are converged to about 5%, except beside narrow peaks and in dips. Those at the Fermi level are averaged over about 0.1 eV, so beside a steep edge they take in its tail.", "The rest of the states lies in shells that aren't named, such as most elements' outer s, or in no orbital, as between the atoms. Most metals' empty p shells aren't projected on, so their neighbours' counts and shares take in part of that weight.", "The empty d shell of Ba is projected on for the shares, and not for the counts.", "The d shells of Ba and Sc are wide enough to take in part of the neighbours' states, so their weight in the filled states and at the Fermi level can be too high.", "These states are calculated without spin–orbit coupling, which would split Ba 5p and Hf 5d.", "The remaining notes are on the crystal's structure and ground state.", "Without a U, r²SCAN can turn an insulating oxide or halide with moments into a metal.", "r²SCAN can give a metal moments that are too large, or that the real one lacks, and can choose the wrong order."], "structure": {"cell": {"a": 5.908, "c": 7.255}, "sites": [["Ba", "1a", 0, 0, 0], ["Ba", "2d", "1/3", "2/3", 0.33], ["Sc", "2d", "1/3", "2/3", 0.8291], ["Hf", "1b", 0, 0, 0.5], ["O", "3e", 0.5, 0, 0], ["O", "6i", 0.1654, 0.8346, 0.6656]], "relaxed_in": "r²SCAN", "starting_structure": "a calculated one from the Alexandria database"}, "values": {"filled_shells": {"Ba 5p": {"electrons_per_atom": 5.9, "centre_eV": -10.42, "lower_mark_eV": -10.7, "upper_mark_eV": -9.6}, "Sc 3d": {"electrons_per_atom": 1.2, "centre_eV": -2.13, "lower_mark_eV": -3.6, "upper_mark_eV": -1.0}, "Hf 5d": {"electrons_per_atom": 1.8, "centre_eV": -2.57, "lower_mark_eV": -4.3, "upper_mark_eV": -1.6}, "O 2p": {"electrons_per_atom": 5.0, "centre_eV": -1.55, "lower_mark_eV": -3.0, "upper_mark_eV": -0.4}}, "states_at_the_fermi_level_per_eV_per_atom": 0.48, "mean_states_per_eV_per_atom_in_ranges_from_the_fermi_level": {"−1.5 to 0 eV": 1.01, "−0.3 to 0 eV": 0.8, "0 to 0.3 eV": 0.36, "0 to 1.5 eV": 0.09}, "shares_at_the_fermi_level_percent": {"O 2p": 94, "Ba 5d": 2, "Sc 3d": 1, "the rest": 2}, "states_at_the_fermi_level_per_eV_per_atom_of_its_element": {"Ba 5d": 0.047, "Sc 3d": 0.033, "Hf 5d": 0.025, "O 2p": 0.76}}, "ground_state": {"method": "r²SCAN", "program": "our DFT code", "energy_above_hull_meV_per_atom": 65, "magnetic_order": "ferromagnetic"}, "notes_on_the_results": {"notes": ["Within 1.5 eV of the Fermi level the density of states, per eV and atom and averaged over about 0.1 eV, is highest (1.36) at −0.50 eV. It stays above half of that from −2.53 to −0.08 eV, which reaches beyond those 1.5 eV. Within 1.5 eV of the Fermi level it is lowest (0.000) at the upper end of that range.", "The remaining notes are on the crystal's structure and ground state.", "The ground state's Fermi level lies about 0.4 eV below a gap of about 4.3 eV, with 2 holes between them for every 15 atoms."]}, "run_times": {"this_property": ["Our DFT code, r²SCAN single point with density of states, 2 runs (15 atoms, 245 k-points, 1,521-point k-mesh for the density of states, spin-polarised): 54 to 61 s each on 16 vCPUs (AMD EPYC).", "Of these, the runs added for the analysis of the shells (methods run: r²SCAN) used 14 vCPU-minutes.", "Of these, the runs added for the analysis of the Fermi level (methods run: r²SCAN) used 16 vCPU-minutes.", "A calculation may also rest on runs that weren't added for it."]}}